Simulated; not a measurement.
{"formula": "KRhTe2", "space_group": "P-3m1", "property": "refractive index and optical absorption", "method": {"name": "r²SCAN with spin–orbit coupling, by independent particles, with the shift that would give HSE06's gap without the coupling, and without excitons, local fields or phonons", "program": "dft", "known_error": "In our tests it missed 15 measured gaps of compounds of Tl, Pb or Bi by 0.4 eV on average, mostly too low, and eight refractive indices were 4% too high."}, "notes": ["Each transition is smeared by 0.1 eV, which limits how well an onset is placed.", "The onsets share the error of HSE06's gap. In our tests on 13 compounds of Ru, Rh or Os without moments, to which it gave under 2.3 eV, HSE06's gap was always wider than the measured one, by 0.35 eV on average.", "The remaining notes are on the crystal's structure and ground state.", "Without spin–orbit coupling, a narrow gap in r²SCAN+rVV10 of a compound of Sb, Te, Hg or Tl can be too wide as well as too narrow.", "With spin–orbit coupling a gap in r²SCAN+rVV10 is usually too narrow, so it needn't be nearer the real one than the gap without."], "structure": {"cell": {"a": 4.078, "c": 7.705}, "sites": [["K", "1a", 0, 0, 0], ["Rh", "1b", 0, 0, 0.5], ["Te", "2d", "1/3", "2/3", 0.3309]], "relaxed_in": "r²SCAN+rVV10", "starting_structure": "a calculated one from the Alexandria database"}, "values": {"refractive_index_at_long_wavelengths": 3.49, "electronic_permittivity": 12.1, "refractive_index_at_589_nm": 3.92, "refractive_index_at_589_nm_by_polarisation": {"across c": 4.39, "along c": 2.9}, "birefringence_at_long_wavelengths": 0.837, "birefringence_at_589_nm": 1.496, "abbe_number": null, "onset_of_direct_absorption_at_1_per_μm_eV": 1.38, "onset_above_band_gap_eV": 0.74, "onset_of_direct_absorption_at_10_per_μm_eV": 1.65, "direct_absorption_at_589_nm_per_μm": 53, "efficiency_of_an_ideal_solar_cell_0.5_μm_thick_by_direct_absorption_percent": 10.9}, "ground_state": {"method": "r²SCAN+rVV10", "program": "dft", "energy_above_hull_meV_per_atom": 5, "magnetic_order": "none"}, "notes_on_the_results": {"notes": ["Every transition is moved up by 0.42 eV, which without the coupling would make the least direct gap 1.55 eV, as in HSE06. The coupling narrows r²SCAN's least direct gap by 0.17 eV, to 0.96 eV, which the shift makes 1.38 eV. It narrows r²SCAN's band gap by 0.33 eV, and the same change turns the 0.97 eV in HSE06 into 0.64 eV.", "Up to 8 eV, the mean ε₂, smoothed by 0.1 eV, has peaks of 20 at 2.0 eV, 7.0 at 5.0 eV and 7.6 at 5.9 eV.", "Light of 589 nm lies above the direct gap, so the index there is the real part of a complex one, which we haven't tested and which can change fast with the wavelength. The mean index doesn't rise from 656 nm to 486, where it is 4.95 and 2.93, so it has no Abbe number.", "Sunlight (AM1.5G) offers 61.1 mA/cm² above the band gap of 0.64 eV, of which a film 500 nm thick on a mirror, with no reflection at its front, absorbs 33.4 by direct transitions. With only the radiative loss of a perfect absorber with that gap, a film's efficiency would be 10.9%. With so indirect a gap a real film also absorbs with a phonon's help, as silicon does, and could be far more efficient.", "Without the coupling, by the same functional and shift, absorption would reach 1 per μm at 1.55 eV, which is 0.58 eV above its band gap of 0.97 eV; at 589 nm the absorption would be 62 per μm and the index 4.26; a film's efficiency would be 16.6%."]}, "run_times": {"this_property": ["r²SCAN single point, 2 runs (4 atoms): 6 s (108 k-points) and 9 s (405 k-points) on 4 vCPUs (Intel Xeon).", "r²SCAN single point with band energies, 3 runs (4 atoms, 243 k-points): from 6 s (bands at 15 k-points) to 9 s (bands at 140 k-points) on 4 vCPUs (Intel Xeon), summing to 21 s.", "HSE06 single point with band energies (4 atoms, 196 k-points, bands at 6 k-points): 22 s on 16 vCPUs (Intel Xeon).", "HSE06 single point (4 atoms, 196 k-points): 17 s on 16 vCPUs (Intel Xeon).", "r²SCAN+SOC single point with band energies (4 atoms, 196 k-points, with a search for the band edges over many further k-points): 6 s on 16 vCPUs (Intel Xeon).", "r²SCAN+SOC single point with independent-particle optics (4 atoms, 375 k-points, 24,000-point k-mesh for the optics, 110 bands): 8.2 min on 16 vCPUs (Intel Xeon).", "r²SCAN single point with independent-particle optics (4 atoms, 375 k-points, 24,000-point k-mesh for the optics, 55 bands): 36 s on 16 vCPUs (Intel Xeon).", "r²SCAN single point with independent-particle optics (4 atoms, 375 k-points, 55 bands, k·p interpolation between the k-points): 21 s on 4 vCPUs (Intel Xeon).", "Together these used 2.6 vCPU-hours."]}}